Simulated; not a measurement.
{"formula": "Sn", "space_group": "I4/mmm", "property": "Bader charges", "method": {"name": "r²SCAN, with Bader's analysis of the density", "program": "our DFT code", "known_error": "In our tests on over 100 crystals, our DFT code's and VASP's mean charges of an element differed by 0.01 e in the median, and by about 0.3 e at most, in perchlorates, where our DFT code's match a calculation with all the electrons."}, "notes": ["A Bader charge is not an oxidation state: in a salt it's usually smaller, and in an alloy it also counts how the atoms share the space.", "Our own script averages the atoms' charges, and gives any maximum of the density on a bond between two like atoms of a non-metal or metalloid to those atoms.", "Electrons between the atoms, as in an electride, count as an atom's unless the density has a maximum there.", "The values leave out spin–orbit coupling.", "The remaining notes are on the crystal's structure and ground state.", "A real form can lie above another if it is made at high pressure or temperature. DFT can also misrank two forms, as r²SCAN puts rutile above anatase, and hcp Co above bcc.", "r²SCAN puts grey tin, the reference for Sn, about 0.1 eV per atom too far below white tin, the metal (against the real difference in Mehl et al., arXiv:2010.07168). So a metal's formation energy can be about 0.1 eV too high for each Sn atom, as our fit to measured intermetallics also finds, with a wide scatter. That changes its energy above the hull only where elemental Sn is a competing phase."], "caution": "The crystal's structure or ground state is in some doubt; see the notes after the results.", "structure": {"cell": {"a": 4.056, "c": 3.31}, "sites": [["Sn", "2a", 0, 0, 0]], "relaxed_in": "r²SCAN", "starting_structure": "a calculated one from the Open Quantum Materials Database"}, "values": {"mean_charges_e": {"Sn": 0.0}, "mean_basin_volumes_Å3": {"Sn": 27.2}}, "ground_state": {"method": "r²SCAN", "program": "our DFT code", "energy_above_hull_meV_per_atom": 230, "magnetic_order": "none"}, "notes_on_the_results": {"notes": ["The remaining notes are on the crystal's structure and ground state.", "Another structure of this formula, a measured one (COD 9008568) in space group Fd-3m, lies 230 meV per atom below the crystal."]}, "run_times": {"this_property": ["Our DFT code, r²SCAN single point with Bader charges (1 atom, 20×20×20 k-mesh): 9 s on 4 vCPUs (Intel Xeon)."]}}